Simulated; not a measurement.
{"formula": "CuZr2S4", "space_group": "Fd-3m", "property": "shifts of the vibrations at Γ with pressure", "method": {"name": "harmonic modes at Γ, from force constants by perturbation theory in r²SCAN, in cells with 2% less and more volume, with the shape and atoms relaxed", "program": "The DFT code, with our own scripts for the modes and their slopes", "known_error": "In our only test on a metal, Sb, the slope was nearly twice the measured one, while in 14 insulators without moments, half of 62 measured slopes, all under 10 cm⁻¹ per GPa, were met within 0.4."}, "notes": ["A Grüneisen parameter is −d ln ν/d ln V, and a slope is that times the frequency over the bulk modulus, both at zero pressure and 0 K.", "In our tests, two codes' Grüneisen parameters differed by up to 0.15 for lines above 170 cm⁻¹, and mostly by up to 0.4 for those from 90 to 150, and none under 90 was compared. For a line near 90 cm⁻¹ that pressure softens fast, they were −5.9 and −4.4.", "In our tests on 20 non-magnetic metals in r²SCAN, 1.5 times the k-points along each axis changed the highest line's Grüneisen parameter by 3% or less in 18, and by 10 and 14% in the other two.", "The k-points can move a metal's low modes far: in our tests a denser mesh raised one by half in one metal, and made a large imaginary one real in another."], "caution": "Some of these results are doubtful; see the notes after them.", "structure": {"origin_choice": 2, "cell": {"a": 10.405}, "sites": [["Cu", "8a", 0.125, 0.125, 0.125], ["Zr", "16d", 0.5, 0.5, 0.5], ["S", "32e", 0.2514, 0.2514, 0.2514]], "relaxed_in": "r²SCAN", "starting_structure": "a calculated one from the Materials Project"}, "values": {"highest_mode_slope_cm-1_per_GPa": 6.8, "highest_mode_gruneisen_parameter": 1.72, "least_gruneisen_parameter_of_modes_from_50_cm-1": -0.2, "modes": [{"frequency_cm-1": 91, "symmetry": "T2u", "allowed_in": "neither Raman nor infrared", "gruneisen_parameter": -0.2, "slope_cm-1_per_GPa": -0.2, "kinetic_energy_and_motion": "Zr 76%, S 24%"}, {"frequency_cm-1": 111, "symmetry": "T1u", "allowed_in": "infrared", "gruneisen_parameter": 1.2, "slope_cm-1_per_GPa": 1.4, "kinetic_energy_and_motion": "Cu 48%, Zr 38%"}, {"frequency_cm-1": 123, "symmetry": "T2g", "allowed_in": "Raman", "gruneisen_parameter": 2.4, "slope_cm-1_per_GPa": 3.1, "kinetic_energy_and_motion": "Cu 95%"}, {"frequency_cm-1": 127, "symmetry": "Eu", "allowed_in": "neither Raman nor infrared", "gruneisen_parameter": 1.0, "slope_cm-1_per_GPa": 1.3, "kinetic_energy_and_motion": "Zr 91%"}, {"frequency_cm-1": 183, "symmetry": "A2u", "allowed_in": "neither Raman nor infrared", "gruneisen_parameter": 1.03, "slope_cm-1_per_GPa": 2.0, "kinetic_energy_and_motion": "Zr 91%"}, {"frequency_cm-1": 187, "symmetry": "T1u", "allowed_in": "infrared", "gruneisen_parameter": 2.35, "slope_cm-1_per_GPa": 4.7, "kinetic_energy_and_motion": "Zr 57%, Cu 30%"}, {"frequency_cm-1": 227, "symmetry": "T1u", "allowed_in": "infrared", "gruneisen_parameter": 1.29, "slope_cm-1_per_GPa": 3.1, "kinetic_energy_and_motion": "S 65%, Zr 33%; stretches Zr–S"}, {"frequency_cm-1": 236, "symmetry": "Eg", "allowed_in": "Raman", "gruneisen_parameter": 1.11, "slope_cm-1_per_GPa": 2.8, "kinetic_energy_and_motion": "S 100%; bends CuS₄ groups"}, {"frequency_cm-1": 236, "symmetry": "T2u", "allowed_in": "neither Raman nor infrared", "gruneisen_parameter": 1.72, "slope_cm-1_per_GPa": 4.3, "kinetic_energy_and_motion": "S 76%, Zr 24%; turns CuS₄ groups"}, {"frequency_cm-1": 238, "symmetry": "T1g", "allowed_in": "neither Raman nor infrared", "gruneisen_parameter": 1.02, "slope_cm-1_per_GPa": 2.5, "kinetic_energy_and_motion": "S 100%; turns CuS₄ groups"}, {"frequency_cm-1": 265, "symmetry": "Eu", "allowed_in": "neither Raman nor infrared", "gruneisen_parameter": 1.32, "slope_cm-1_per_GPa": 3.7, "kinetic_energy_and_motion": "S 91%; bends CuS₄ groups"}, {"frequency_cm-1": 288, "symmetry": "T2g", "allowed_in": "Raman", "gruneisen_parameter": 1.29, "slope_cm-1_per_GPa": 3.9, "kinetic_energy_and_motion": "S 98%"}, {"frequency_cm-1": 339, "symmetry": "T2g", "allowed_in": "Raman", "gruneisen_parameter": 1.95, "slope_cm-1_per_GPa": 7.0, "kinetic_energy_and_motion": "S 97%; stretches Cu–S antisymmetrically"}, {"frequency_cm-1": 363, "symmetry": "T1u", "allowed_in": "infrared", "gruneisen_parameter": 1.81, "slope_cm-1_per_GPa": 6.9, "kinetic_energy_and_motion": "S 76%, Zr 23%; stretches Cu–S antisymmetrically"}, {"frequency_cm-1": 374, "symmetry": "A2u", "allowed_in": "neither Raman nor infrared", "gruneisen_parameter": 1.82, "slope_cm-1_per_GPa": 7.2, "kinetic_energy_and_motion": "S 91%; stretches Cu–S symmetrically"}, {"frequency_cm-1": 377, "symmetry": "A1g", "allowed_in": "Raman", "gruneisen_parameter": 1.72, "slope_cm-1_per_GPa": 6.8, "kinetic_energy_and_motion": "S 100%; stretches Cu–S symmetrically"}], "bulk_modulus_GPa": 95}, "ground_state": {"method": "r²SCAN", "program": "dft", "energy_above_hull_meV_per_atom": 0, "magnetic_order": "none"}, "notes_on_the_results": {"notes": ["If it's really a metal, free electrons largely hide the infrared lines.", "A separate calculation of its harmonic spectrum, by frozen waves, found no imaginary mode at its own wavevectors."]}, "run_times": {"this_property": ["r²SCAN relaxation in a fixed cell, 3 runs (14 atoms, 7×7×7 k-mesh, 2 steps): 9 to 10 s each on 16 vCPUs (AMD EPYC), summing to 29 s.", "r²SCAN DFPT Γ-point phonons with their ground state, 3 runs (14 atoms, 7×7×7 k-mesh): 4.9 to 7.3 min each on 16 vCPUs (AMD EPYC), summing to 19 min.", "Together these used 5.1 vCPU-hours."]}}